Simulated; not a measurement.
{"formula": "TiFeGe", "space_group": "Amm2", "property": "relaxed structure and formation energy", "method": {"name": "r²SCAN", "program": "dft", "known_error": "On magnetic metals in our tests, it missed measured formation enthalpies by 0.08 eV per atom and volumes by 2% on average. Its competing phases and elements may have used any of our builds. Put on one zero, their energies agreed within 0.13 meV per atom in nine of ten, but about one magnetic run in fifty ended in another state."}, "notes": ["A learned potential took the relaxation's first steps, and DFT finished it. No distortion of lower symmetry was looked for, except any that an order of spins or orbitals brings, so the crystal may be unstable against one.", "The hull is built from a list of measured and predicted phases of these elements, in the same method. Most of those were relaxed by a learned potential and then loosely by DFT, which in a few left the potential's cell as it was.", "In our tests the cohesive energies of 22 transition metals missed by 0.4 eV per atom on average, and a compound carries its elements' errors in proportion.", "The states at the Fermi level are averaged over about 0.1 eV.", "A label such as Ti1 counts that element's sites, in the structure's order.", "The formation energy is relative to ω-Ti (lower in r²SCAN than its usual form), ferromagnetic bcc Fe and diamond Ge.", "r²SCAN puts the magnetic metals Cr, Fe and Co too low in energy beside many of their compounds, so one that has been made can seem unstable, most of all where that element is among its competing phases. In our tests, the formation energies of CoSb, Co₂P, Zr₂Co, HfCo₂, FeGe, FeSi and Cr₃Si lay about 0.1 to 0.2 eV per atom above measured ones, but those of Pt's alloys with Cr or Fe (CrPt₃, FePt, FePt₃ and Fe₃Pt) lay about as far below.", "r²SCAN can give a metal moments that are too large, or that the real one lacks, and can choose the wrong order."], "structure": {"cell": {"a": 3.417, "b": 11.39, "c": 6.512}, "sites": [["Ti", "2a", 0, 0, 0], ["Ti", "4d", 0, 0.2035, 0.388], ["Fe", "2b", 0.5, 0, 0.3338], ["Fe", "4e", 0.5, 0.1287, 0.7165], ["Ge", "2a", 0, 0, 0.5918], ["Ge", "4e", 0.5, 0.1664, 0.0901]], "relaxed_in": "r²SCAN", "before_relaxation": {"source": "a calculated one from the Materials Project", "space_group": "Ima2", "cell": {"a": 7.098, "b": 10.986, "c": 6.406}, "sites": [["Ti", "4b", 0.25, 0.0012, 0], ["Ti", "4b", 0.25, 0.2264, 0.351], ["Ti", "4b", 0.25, 0.6965, 0.8862], ["Fe", "4a", 0, 0, 0.3373], ["Fe", "8c", 0.0377, 0.6232, 0.2083], ["Ge", "4b", 0.25, 0.032, 0.5904], ["Ge", "8c", 0.0061, 0.6673, 0.582]]}}, "values": {"formation_energy_eV_per_atom": -0.496, "energy_above_hull_meV_per_atom": 17, "cohesive_energy_eV_per_atom": 4.91, "band_gap_eV": 0.0, "states_at_fermi_level_per_eV_per_atom": 0.51, "unenhanced_sommerfeld_coefficient_mJ_per_K2_per_mol_of_atoms": 1.21, "density_g_per_cm3": 6.93, "volume_Å3_per_atom": 14.08, "magnetic_order": "antiferromagnetic", "kind_of_order_is_decided_in_this_method": true, "net_moment_μB_per_formula_unit": 0.0, "dimensions_of_bonding": 3, "is_polar": false, "nearest_neighbours_Å": {"Fe–Ge": 2.39, "Ti–Ge": 2.62}, "neighbours": {"Ti1": "5 Ge (4 at 2.62 and 1 at 2.66 Å), 6 Fe (2 at 2.77 and 4 at 2.91 Å) and 6 Ti (2 at 3.42, 2 at 3.43 and 2 at 3.46 Å)", "Ti2": "5 Ge (4 at 2.62 and 1 at 2.67 Å), 6 Fe (2 at 2.80, 2 at 2.87 and 2 at 2.90 Å) and 6 Ti (4 at 3.42, 1 at 3.43 and 1 at 3.46 Å)", "Fe1": "4 Ge (2 at 2.40 and 2 at 2.47 Å), 6 Ti (2 at 2.77 and 4 at 2.90 Å) and 2 Fe at 2.89 Å", "Fe2": "4 Ge (2 at 2.39, 1 at 2.47 and 1 at 2.48 Å), 6 Ti (2 at 2.80, 2 at 2.87 and 2 at 2.91 Å) and 2 Fe at 2.89 and 2.93 Å", "Ge1": "6 Fe (4 at 2.39 and 2 at 2.40 Å) and 3 Ti (1 at 2.66 and 2 at 2.67 Å)", "Ge2": "3 Fe (2 at 2.47 and 1 at 2.48 Å) and 6 Ti at 2.62 Å"}, "shortest_distances_of_other_pairs_Å": {"Ge–Ge": 3.42}, "lowest_mixture_of_other_formulas": [{"formula": "Ti5Ge4", "space_group": "Pnma", "share_of_atoms": 0.6, "formation_energy_eV_per_atom": -0.737, "structure_is_from": "the Materials Project"}, {"formula": "Fe9Ge", "space_group": "C2/m", "share_of_atoms": 0.222, "formation_energy_eV_per_atom": -0.05, "structure_is_by_analogy": true}, {"formula": "Fe3Ge", "space_group": "Pm-3m", "share_of_atoms": 0.178, "formation_energy_eV_per_atom": -0.075, "structure_is_from": "the Materials Project"}], "energy_above_that_mixture_meV_per_atom": -29}, "notes_on_the_results": {"notes": ["The crystal's structure is within 0.1 Å of space group P-62m.", "The crystal's relaxation began in space group Ima2 with 18 atoms in the primitive cell, and ended within 0.03 Å of the higher symmetry of space group Amm2.", "The crystal lies 17 meV per atom above another structure of this formula, one from our own calculations in space group Pnma. That structure has a formation energy of −0.513 eV per atom and 14.3 Å³ per atom, and is listed with 12 atoms in its primitive cell. On its own mesh of k-points, that structure's gap is zero in r²SCAN."]}, "run_times": {"relaxation_and_ground_state": ["The learned potential PET-OMat, first guess at the structure, which DFT may not use (18 atoms): 8 s on 4 vCPUs (Intel Xeon).", "r²SCAN single point, 3 runs (18 atoms, spin-polarised): from 78 s (48 k-points) to 5.3 min (180 k-points, light settings) on 4 vCPUs, summing to 8.8 min.", "r²SCAN relaxation, 4 runs (18 atoms, spin-polarised): from 1.8 min (144 k-points, 4 steps) to 7.3 min (144 k-points, 8 steps) on 4 vCPUs, summing to 21 min.", "r²SCAN relaxation, 4 runs (spin-polarised): from 9 s (18 atoms, 144 k-points, 8 steps) to 12 s (36 atoms, 72 k-points, 9 steps) on one H100 GPU, summing to 43 s.", "r²SCAN relaxation, 6 runs (spin-polarised): from 70 s (36 atoms, 72 k-points, 4 steps) to 2.9 min (18 atoms, 144 k-points, 10 steps) on 16 vCPUs, summing to 11 min.", "r²SCAN single point, 34 runs: from 27 s (18 atoms, 180 k-points, light settings) to 6.6 min (36 atoms, 90 k-points, spin-polarised, light settings) on 4 vCPUs, summing to 85 min.", "r²SCAN single point (72 atoms, 48 k-points, spin-polarised, light settings): 7 s on one H100 GPU.", "r²SCAN single point with band energies (18 atoms, 360 k-points, bands at 170 k-points, spin-polarised): 8.0 min on 4 vCPUs (Intel Xeon 6975P-C).", "Together these used 11 vCPU-hours and 50 s of an H100."]}}